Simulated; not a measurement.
{"formula": "Pd5Cu2Ga", "space_group": "Pbam", "property": "orbital make-up of the electronic states", "method": {"name": "r²SCAN, with Löwdin's projections of the states", "program": "our DFT code", "known_error": "In our tests on 61 crystals, our DFT code and VASP agreed within 0.05 eV on a centre and 1 point on a share nine times in ten, but another choice of orbitals often changes a share by 10 to 60% of itself, and typically moves a centre by 0.1 eV, or by 0.3 for an early metal's d and 0.7 for a metal's p."}, "notes": ["Our DFT code projects the states on free atoms' orbitals, made orthogonal by Löwdin's method, and our own script averages over energy, so counts and shares are approximate.", "A shell's centre is the mean energy of the middle 80% of its filled states, over all its element's atoms, and its marks are the means around their 10% and 90% points. Its count includes its share of the bonds, so a formally empty shell has one too.", "Energies are from the Fermi level, and states are counted down to −12 eV, or −17 for Ga 4s and Ga 4p. A shell may have gaps between its marks, so its centre is a mean and needn't be a level. Weight in a distant band can pull a mark far out, and the centre too.", "Densities of states are of both spins, and are converged to about 5%, except beside narrow peaks and in dips. Those at the Fermi level are averaged over about 0.1 eV, so beside a steep edge they take in its tail.", "The rest of the states lies in shells that aren't named, such as most elements' outer s, or in no orbital, as between the atoms. Most metals' empty p shells aren't projected on, so their neighbours' counts and shares take in part of that weight."], "values": {"filled_shells": {"Pd 4d": {"electrons_per_atom": 9.4, "centre_eV": -2.75, "lower_mark_eV": -4.7, "upper_mark_eV": -0.8}, "Cu 3d": {"electrons_per_atom": 9.8, "centre_eV": -2.16, "lower_mark_eV": -3.8, "upper_mark_eV": -0.9}, "Ga 4s": {"electrons_per_atom": 1.2, "centre_eV": -7.22, "lower_mark_eV": -8.6, "upper_mark_eV": -1.8}, "Ga 4p": {"electrons_per_atom": 2.1, "centre_eV": -4.07, "lower_mark_eV": -5.8, "upper_mark_eV": -1.3}}, "states_at_the_fermi_level_per_eV_per_atom": 0.25, "mean_states_per_eV_per_atom_in_ranges_from_the_fermi_level": {"−1.5 to 0 eV": 1.47, "−0.3 to 0 eV": 0.3, "0 to 0.3 eV": 0.33, "0 to 1.5 eV": 0.28}, "shares_at_the_fermi_level_percent": {"Pd 4d": 50, "Cu 3d": 14, "Ga 4p": 11, "Ga 4s": 4, "the rest": 21}, "states_at_the_fermi_level_per_eV_per_atom_of_its_element": {"Pd 4d": 0.21, "Cu 3d": 0.14, "Ga 4s": 0.072, "Ga 4p": 0.22}}, "structure": {"cell": {"a": 5.309, "b": 10.32, "c": 4.073}, "sites": [["Pd", "2a", 0, 0, 0], ["Pd", "4g", 0.0988, 0.2624, 0], ["Pd", "4h", 0.1796, 0.611, 0.5], ["Cu", "4h", 0.1709, 0.8656, 0.5], ["Ga", "2c", 0, 0.5, 0]], "relaxed_in": "r²SCAN", "starting_structure": "a calculated one from the Alexandria database"}, "ground_state": {"method": "r²SCAN", "program": "our DFT code", "energy_above_hull_meV_per_atom": 5, "magnetic_order": "none"}, "notes_on_the_results": {"notes": ["Within 1.5 eV of the Fermi level the density of states, per eV and atom and averaged over about 0.1 eV, is highest (2.29) at −0.80 eV. Within 1.5 eV of the Fermi level it is lowest (0.22) at +1.05 eV."]}, "run_times": {"this_property": ["Our DFT code, r²SCAN single point with density of states (16 atoms, 252 k-points, 1,456-point k-mesh for the density of states): 37 s on 16 vCPUs (AMD EPYC)."]}}